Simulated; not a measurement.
{"formula": "SrMoON2", "space_group": "Pmc2_1", "property": "band gap", "method": {"name": "HSE06, without phonons or spin–orbit coupling, but for the values that name the coupling", "program": "dft", "known_error": "In our tests on 150 semiconductors to which it gave 1 to 4 eV, HSE06 missed the measured gap by 0.3 eV on average, and was up to about 1 eV too narrow in ionic ones."}, "notes": ["HSE06's band edges were sought on its k-mesh, at points where the ground state's bands lie at or near their edges, and where its own levels pointed to a narrower gap. So a place that symmetry doesn't fix is usually taken from those bands, and is only rough.", "Coordinates of k are in the reciprocal axes of the conventional cell."], "structure": {"cell": {"a": 3.722, "b": 6.117, "c": 5.998}, "sites": [["Sr", "2b", 0.5, 0.1789, 0], ["Mo", "2a", 0, 0.3084, 0.5001], ["O", "2a", 0, 0.073, 0.7069], ["N", "2a", 0, 0.4574, 0.168], ["N", "2b", 0.5, 0.2494, 0.4243]], "relaxed_in": "r²SCAN", "starting_structure": "a calculated one from the Open Quantum Materials Database"}, "values": {"band_gap_eV": 1.41, "gap_type": "indirect", "valence_top_at": "near k = (0.5, 0.5, 0.45)", "conduction_bottom_at": "Γ", "least_direct_gap_eV": 1.77, "least_direct_gap_at": "Γ", "band_gap_with_spin_orbit_eV": 1.41}, "ground_state": {"method": "r²SCAN", "program": "dft", "energy_above_hull_meV_per_atom": 29, "band_gap_eV": 0.83, "magnetic_order": "none"}, "notes_on_the_results": {"notes": ["Spin–orbit coupling doesn't change the gap in r²SCAN on this structure, and so is taken not to change HSE06's.", "The remaining notes are on the crystal's structure and ground state.", "The crystal's relaxation began in space group Pmc2_1 with 20 atoms in the primitive cell, and ended within 0.03 Å of a smaller cell in that group."]}, "run_times": {"this_property": ["HSE06 single point with band energies (10 atoms, 128 k-points, bands at 3 k-points): 10 s on 16 vCPUs (AMD EPYC).", "r²SCAN+SOC single point with band energies (10 atoms, 120 k-points, with a search for the band edges over many further k-points): 37 s on 16 vCPUs (Intel Xeon).", "Together these used 13 vCPU-minutes.", "Of these, the runs added for a study of the band edges with spin–orbit coupling (methods run: r²SCAN+SOC) used 9.9 vCPU-minutes.", "A calculation may also rest on runs that weren't added for it."]}}